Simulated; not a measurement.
{"material": "amorphous SiO₂/largely crystalline HfO₂ with an oxide layer of 75% Pb and 25% V", "family": "dipole layers between amorphous silica and largely crystalline hafnia", "design": {"dopant": "Pb", "codopant": "V", "share": 25}, "added_cations_1e14_per_cm2": {"Pb": 5.44, "V": 1.81}, "method": "Learned potentials made this structure. NEP89 quenched the two films, and PET-MAD relaxed them, and then, with every mass set to 25 u, melted the middle of the stack at 5000 K, held it at 3200 K for 4.5 ps, cooled it to 1400 K in 9 ps and then to 100 K, and relaxed it. r²SCAN at 500 eV (PAW, Γ point, dipole correction) then relaxed it for up to 12 steps, towards 0.12 eV/Å. Atoms tagged 0 stayed where the potentials put them, and those tagged 2 moved as one body. The undoped stacks' and crystalline oxides' values were calculated beforehand in the DFT code, with the same PAW files. A threshold shift is the vacuum step of a blank, which is the same stack with a layer of HfO₂, less this stack's.", "check_against_measurements": "This method missed its check: for six elements, differences between mean shifts were 0.32 V off, where 0.25 was allowed and predicting no change gives 0.44. That supports a large change's direction, and not its size. The other quantities are unchecked. No measured shift was compared for Pb. No measured shift was compared for V.", "limits": "There is no silicon channel, gate metal or fixed charge, and the layer was put at the interface by hand. The potentials have no explicit long-range electrostatics. PET-MAD's energies favour large dipoles more than r²SCAN's do, so it probably exaggerates differences between layers. The slab's free faces can set its gap. The melt's height is fixed by an assumed volume for each oxide, which the added thickness mostly repeats.", "note": "This is one small glass. Its step scatters from glass to glass by 0.6 to 1.2 V, depending on the layer, so only the mean of many is a prediction. A state's shares are as the DFT code divides it among the atoms, and another division would give other shares.", "zero_of_the_shifts": "The blank only adds HfO₂ to HfO₂, which should shift nothing, yet its vacuum step lies 0.26 ± 0.05 V from that of the stack with no layer, for an unknown cause. So the zero of these shifts is unsure by about that much, and those from the blank were mostly more negative than the measured ones.", "threshold_shift_of_all_cells_V": {"mean": -0.784, "standard_error": 0.07, "cells": 127, "mean_from_the_stack_with_no_layer": -0.523}, "r2SCAN": {"vacuum_step_hafnia_less_silica_eV": -0.331, "slab_gap_eV": 2.521, "highest_filled_state_shares": {"O": 0.78, "Si": 0.0, "Hf": 0.04, "Pb": 0.17, "V": 0.0}, "lowest_empty_state_shares": {"O": 0.29, "Si": 0.01, "Hf": 0.02, "Pb": 0.02, "V": 0.66}, "threshold_shift_V": -1.035, "largest_force_left_eV_per_angstrom": 0.071, "dopants": {"Pb": {"effective_coordination_number": 3.45, "oxygen_bond_angstrom": 2.362, "share_of_its_oxygens_on_Si": 0.38, "share_of_its_oxygens_on_Hf": 0.71}, "V": {"effective_coordination_number": 3.87, "oxygen_bond_angstrom": 1.717, "share_of_its_oxygens_on_Si": 0.44, "share_of_its_oxygens_on_Hf": 0.67}}, "Si_O_Si_bridges": 39, "oxygens_on_one_Si": 19, "O_O_bonds": 0}, "structure_from_the_learned_potentials": {"cell_angstrom": [10.5, 10.5, 30.0], "elements": "O O O O O Si Si O Si Si Si Si O O O O O O Si O O O Si O Si Si O Si Si O O O O O O Si O O O O Si O O O O Si Si Si O O O Si Si Si O O O O O O O Si O O O Si O O Si Si O O Hf O O O Hf Hf O O O O Hf O O Hf O O Hf O Hf O O O Hf O O O O O Hf Hf O O O O O O O Hf O O O O O O O Hf Hf Hf Hf O O O O O Hf O O Hf Hf O O Hf Hf O O Hf Hf O Hf Hf O O Pb O O O Pb V Pb Pb V O O O O O Pb O O O Pb", "tags": "0001110111010010110000111011001110100011000101001010110000100111100011111221121121211121112222111222211222222112111211222111222222121121121112211111111111111111111", "positions_angstrom": [[0.65, 7.372, 8.794], [7.923, 1.244, 9.022], [8.606, 9.774, 6.009], [1.931, 3.997, 13.812], [0.3, 0.963, 18.615], [7.709, 7.101, 10.137], [7.054, 9.508, 6.452], [7.453, 8.688, 10.321], [7.894, 2.875, 9.389], [5.197, 6.985, 11.752], [3.577, 5.791, 7.384], [4.047, 0.612, 17.573], [9.646, 9.429, 8.317], [1.666, 3.479, 5.457], [9.264, 6.812, 10.571], [0.365, 2.667, 7.555], [1.182, 1.406, 13.733], [1.435, 6.377, 10.982], [6.63, 6.561, 7.187], [2.725, 1.775, 7.079], [2.504, 6.864, 6.785], [7.392, 6.573, 8.632], [1.159, 1.326, 17.244], [9.999, 0.75, 10.563], [7.497, 9.816, 13.935], [6.426, 0.661, 8.76], [5.744, 0.217, 10.204], [10.101, 2.232, 11.213], [10.016, 9.482, 6.749], [9.395, 3.806, 5.685], [9.439, 2.368, 12.669], [9.229, 3.222, 10.274], [1.663, 2.807, 16.774], [0.58, 0.2, 6.566], [7.278, 10.293, 12.383], [1.262, 1.297, 7.569], [8.175, 3.65, 7.998], [7.003, 2.709, 5.758], [5.389, 8.602, 11.968], [4.031, 6.986, 10.616], [0.353, 3.848, 6.409], [1.536, 0.612, 8.997], [5.041, 6.431, 7.476], [2.574, 0.926, 18.234], [3.737, 4.37, 6.638], [7.989, 6.922, 15.061], [5.783, 1.675, 6.068], [3.136, 2.977, 6.073], [6.507, 3.195, 10.136], [4.432, 2.27, 5.34], [8.377, 7.422, 19.27], [7.929, 3.869, 6.411], [2.898, 5.836, 10.428], [0.142, 10.15, 9.576], [6.676, 9.743, 8.025], [6.801, 7.912, 6.282], [5.627, 1.62, 7.702], [6.175, 0.134, 5.626], [3.486, 10.282, 14.16], [0.434, 5.36, 7.025], [0.163, 8.031, 6.332], [0.294, 7.339, 10.334], [0.471, 8.943, 10.632], [8.315, 2.288, 19.035], [7.373, 8.21, 14.168], [0.928, 6.899, 7.238], [2.892, 5.455, 8.816], [7.207, 5.324, 6.3], [6.44, 9.591, 11.206], [1.946, 2.657, 12.895], [3.41, 4.605, 11.334], [1.17, 2.665, 11.444], [6.254, 2.001, 15.648], [1.436, 0.204, 22.647], [10.18, 8.309, 24.657], [6.764, 4.445, 20.105], [5.569, 5.186, 17.038], [3.183, 1.62, 23.13], [8.604, 5.784, 14.101], [4.409, 1.615, 16.368], [6.684, 0.251, 24.602], [8.967, 10.319, 14.343], [10.181, 6.869, 23.133], [3.119, 9.526, 20.217], [3.186, 1.469, 21.074], [8.391, 5.777, 20.474], [4.931, 7.984, 22.843], [2.039, 3.852, 19.507], [1.562, 0.469, 20.305], [6.537, 9.347, 20.326], [4.932, 9.457, 24.232], [8.443, 5.455, 22.647], [3.182, 0.251, 24.603], [8.429, 7.981, 22.845], [2.569, 4.293, 17.644], [10.049, 1.564, 16.538], [6.683, 6.374, 15.903], [6.678, 8.31, 24.66], [4.932, 2.735, 22.84], [6.684, 5.5, 24.602], [4.932, 4.206, 24.23], [9.613, 1.608, 14.562], [6.305, 0.031, 14.789], [10.185, 5.5, 24.607], [3.182, 5.502, 24.605], [3.183, 8.311, 24.658], [8.443, 0.204, 22.647], [1.434, 5.454, 22.648], [10.184, 0.249, 24.605], [3.957, 4.409, 13.776], [0.161, 9.498, 20.537], [8.432, 2.732, 22.845], [5.448, 6.63, 18.499], [9.916, 7.06, 21.112], [8.012, 2.662, 14.783], [1.432, 7.982, 22.846], [5.566, 3.426, 14.315], [0.858, 3.774, 20.953], [3.181, 6.871, 23.132], [6.68, 6.871, 23.133], [1.432, 9.456, 24.232], [3.336, 6.58, 20.931], [5.084, 1.03, 18.798], [3.556, 2.472, 12.721], [4.937, 0.208, 22.647], [10.184, 3.06, 24.654], [8.433, 9.455, 24.232], [6.68, 3.061, 24.656], [1.435, 2.732, 22.843], [1.435, 4.206, 24.232], [8.776, 8.896, 20.627], [3.184, 3.06, 24.657], [4.51, 4.291, 18.727], [5.044, 5.76, 20.292], [6.681, 1.622, 23.131], [0.162, 1.903, 21.03], [6.305, 1.622, 20.956], [8.436, 4.206, 24.232], [4.919, 10.488, 20.609], [6.621, 6.748, 21.099], [6.352, 2.695, 19.278], [10.184, 1.619, 23.13], [4.933, 5.456, 22.646], [6.466, 3.406, 17.195], [0.529, 6.528, 15.383], [9.136, 7.435, 16.07], [6.632, 6.401, 11.162], [4.289, 9.569, 17.2], [1.736, 7.652, 19.718], [1.87, 10.315, 14.468], [4.752, 8.728, 15.176], [6.795, 8.564, 18.07], [8.891, 1.042, 18.058], [3.919, 4.89, 15.929], [9.791, 4.471, 20.126], [1.237, 8.877, 14.063], [7.582, 0.941, 16.952], [8.644, 10.088, 18.918], [7.609, 4.132, 12.953], [1.515, 0.089, 16.151], [4.801, 6.143, 13.081], [1.548, 5.888, 17.363], [4.223, 2.689, 10.405]]}, "structure_after_r2SCAN": {"cell_angstrom": [10.5, 10.5, 30.0], "elements": "O O O O O Si Si O Si Si Si Si O O O O O O Si O O O Si O Si Si O Si Si O O O O O O Si O O O O Si O O O O Si Si Si O O O Si Si Si O O O O O O O Si O O O Si O O Si Si O O Hf O O O Hf Hf O O O O Hf O O Hf O O Hf O Hf O O O Hf O O O O O Hf Hf O O O O O O O Hf O O O O O O O Hf Hf Hf Hf O O O O O Hf O O Hf Hf O O Hf Hf O O Hf Hf O Hf Hf O O Pb O O O Pb V Pb Pb V O O O O O Pb O O O Pb", "tags": "0001110111010010110000111011001110100011000101001010110000100111100011111221121121211121112222111222211222222112111211222111222222121121121112211111111111111111111", "positions_angstrom": [[0.65, 7.372, 8.794], [7.923, 1.244, 9.022], [8.606, 9.774, 6.009], [1.968, 4.026, 13.677], [0.372, 1.241, 18.467], [7.7, 7.146, 10.125], [7.054, 9.508, 6.452], [7.474, 8.739, 10.307], [7.932, 2.873, 9.386], [5.168, 7.102, 11.718], [3.577, 5.791, 7.384], [4.11, 0.904, 17.41], [9.646, 9.429, 8.317], [1.666, 3.479, 5.457], [9.251, 6.828, 10.559], [0.365, 2.667, 7.555], [1.235, 1.433, 13.566], [1.44, 6.386, 10.972], [6.63, 6.561, 7.187], [2.725, 1.775, 7.079], [2.504, 6.864, 6.785], [7.392, 6.573, 8.632], [1.237, 1.63, 17.107], [10.027, 0.777, 10.572], [7.581, 10.0, 13.869], [6.426, 0.661, 8.76], [5.729, 0.25, 10.185], [10.202, 2.298, 11.124], [10.016, 9.482, 6.749], [9.395, 3.806, 5.685], [9.579, 2.574, 12.572], [9.324, 3.241, 10.156], [1.718, 3.112, 16.608], [0.58, 0.2, 6.566], [7.327, 10.42, 12.306], [1.262, 1.297, 7.569], [8.175, 3.65, 7.998], [7.003, 2.709, 5.758], [5.401, 8.706, 11.945], [4.003, 7.089, 10.574], [0.353, 3.848, 6.409], [1.536, 0.612, 8.997], [5.041, 6.431, 7.476], [2.651, 1.265, 18.069], [3.737, 4.37, 6.638], [8.128, 7.103, 14.942], [5.783, 1.675, 6.068], [3.136, 2.977, 6.073], [6.582, 3.218, 10.175], [4.432, 2.27, 5.34], [8.42, 7.747, 19.106], [7.929, 3.869, 6.411], [2.916, 5.888, 10.417], [0.143, 10.162, 9.582], [6.676, 9.743, 8.025], [6.801, 7.912, 6.282], [5.627, 1.62, 7.702], [6.175, 0.134, 5.626], [3.516, 10.347, 14.086], [0.434, 5.36, 7.025], [0.163, 8.031, 6.332], [0.288, 7.344, 10.333], [0.466, 8.947, 10.627], [8.418, 2.609, 18.88], [7.479, 8.399, 14.092], [0.928, 6.899, 7.238], [2.892, 5.455, 8.816], [7.207, 5.324, 6.3], [6.472, 9.662, 11.188], [2.025, 2.687, 12.772], [3.502, 4.697, 11.332], [1.289, 2.696, 11.288], [6.334, 2.233, 15.499], [1.481, 0.525, 22.471], [10.225, 8.63, 24.481], [6.832, 4.768, 19.867], [5.627, 5.445, 16.895], [3.228, 1.942, 22.955], [8.7, 5.986, 13.933], [4.469, 1.853, 16.164], [6.729, 0.572, 24.426], [9.045, 10.535, 14.252], [10.226, 7.19, 22.958], [3.156, 9.843, 20.048], [3.242, 1.793, 20.898], [8.442, 6.091, 20.292], [4.976, 8.305, 22.668], [2.092, 4.146, 19.363], [1.602, 0.784, 20.172], [6.55, 9.66, 20.143], [4.977, 9.778, 24.056], [8.488, 5.776, 22.472], [3.227, 0.572, 24.428], [8.474, 8.302, 22.67], [2.645, 4.574, 17.508], [10.123, 1.872, 16.413], [6.836, 6.542, 15.785], [6.723, 8.631, 24.484], [4.977, 3.056, 22.664], [6.729, 5.821, 24.427], [4.977, 4.527, 24.055], [9.697, 1.821, 14.456], [6.379, 0.222, 14.699], [10.23, 5.821, 24.431], [3.227, 5.823, 24.429], [3.228, 8.632, 24.482], [8.488, 0.525, 22.472], [1.48, 5.775, 22.472], [10.229, 0.57, 24.429], [3.979, 4.532, 13.678], [0.203, 9.821, 20.414], [8.478, 3.053, 22.669], [5.484, 6.938, 18.308], [9.955, 7.383, 20.939], [8.089, 2.869, 14.624], [1.477, 8.303, 22.671], [5.642, 3.602, 14.104], [0.905, 4.115, 20.799], [3.226, 7.192, 22.957], [6.725, 7.192, 22.958], [1.478, 9.777, 24.057], [3.388, 6.904, 20.744], [5.151, 1.346, 18.618], [3.63, 2.494, 12.621], [4.982, 0.529, 22.471], [10.229, 3.38, 24.479], [8.478, 9.776, 24.057], [6.726, 3.382, 24.48], [1.48, 3.053, 22.667], [1.48, 4.526, 24.056], [8.842, 9.206, 20.496], [3.23, 3.381, 24.481], [4.557, 4.591, 18.566], [5.095, 6.074, 20.116], [6.726, 1.943, 22.956], [0.211, 2.239, 20.858], [6.364, 1.94, 20.788], [8.481, 4.527, 24.056], [4.942, 10.812, 20.44], [6.665, 7.053, 20.92], [6.45, 2.981, 19.114], [10.229, 1.94, 22.955], [4.978, 5.778, 22.47], [6.508, 3.654, 17.019], [0.656, 6.685, 15.206], [9.302, 7.599, 15.921], [6.59, 6.481, 11.135], [4.312, 9.843, 17.099], [1.788, 7.969, 19.518], [1.903, 10.398, 14.406], [4.857, 8.9, 15.159], [6.838, 8.88, 17.953], [8.975, 1.339, 17.927], [3.993, 5.093, 15.769], [9.859, 4.808, 19.941], [1.257, 8.927, 14.115], [7.667, 1.222, 16.808], [8.703, 10.403, 18.79], [7.713, 4.317, 12.816], [1.544, 0.35, 16.042], [4.753, 6.321, 13.064], [1.704, 6.212, 17.232], [4.281, 2.742, 10.382]]}, "run_times": ["melt and quench of 2 cells with the learned potential PET-MAD, 64 runs (163 atoms): 3,244 to 5,828 s each on 4 vCPUs (AMD EPYC, Intel Xeon).", "r²SCAN relaxation, 127 runs (163 atoms): 108 to 819 s each on 16 vCPUs (AMD EPYC, Intel Xeon).", "HSE06 single point, 4 runs (163 atoms): 756 to 891 s each on 16 vCPUs (AMD EPYC)."]}